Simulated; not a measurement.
{"formula": "C24H10N2Na2O18Zn4", "space_group": "C2/m", "property": "Bader charges", "method": {"name": "r²SCAN+rVV10, with Bader's analysis of the density", "program": "our DFT code", "known_error": "In our tests on over 100 crystals, our DFT code's and VASP's mean charges of an element differed by 0.01 e in the median, and by about 0.3 e at most, in perchlorates, where our DFT code's match a calculation with all the electrons."}, "notes": ["Sites are numbered by element in the order of the structure's list, and are given only where an element's atoms differ by 0.05 e or more.", "A Bader charge is not an oxidation state: in a salt it's usually smaller, and in an alloy it also counts how the atoms share the space.", "Our own script averages the atoms' charges, and gives any maximum of the density on a bond between two like atoms of a non-metal or metalloid to those atoms.", "The remaining notes are on the crystal's structure and ground state.", "The gap in r²SCAN+rVV10 is typically 20 to 30% too narrow, by our tests."], "structure": {"cell": {"a": 10.172, "b": 17.894, "c": 7.461, "beta": 107.74}, "sites": [["Na", "4g", 0, 0.2477, 0], ["Zn", "8j", 0.1621, 0.276, 0.649], ["C", "4i", 0.298, 0, 0.0329], ["C", "4i", 0.3312, 0, 0.6782], ["C", "8j", 0.0176, 0.0388, 0.3555], ["C", "8j", 0.1794, 0.4322, 0.2357], ["C", "8j", 0.1881, 0.3615, 0.3423], ["C", "8j", 0.1965, 0.4324, 0.0563], ["C", "8j", 0.2217, 0.3636, 0.9562], ["O", "4h", 0, 0.2277, 0.5], ["O", "8j", 0.1143, 0.3306, 0.8498], ["O", "8j", 0.1579, 0.1529, 0.0315], ["O", "8j", 0.1929, 0.3652, 0.5126], ["O", "8j", 0.1954, 0.3007, 0.2569], ["N", "4h", 0, 0.0769, 0.5], ["H", "4h", 0, 0.1724, 0.5], ["H", "4i", 0.2829, 0, 0.1709], ["H", "4i", 0.3423, 0, 0.5386], ["H", "8j", 0.0311, 0.071, 0.2388]], "relaxed_in": "r²SCAN+rVV10", "starting_structure": "a measured one from the Crystallography Open Database"}, "values": {"mean_charges_e": {"Na": 0.91, "Zn": 1.37, "C": 0.67, "O": -1.27, "N": -1.31, "H": 0.21}, "charges_of_unlike_sites_e": {"C1": 0.01, "C2": -0.01, "C3": 0.55, "C4": 0.02, "C5": 1.7, "C6": -0.03, "C7": 1.78, "O1": -1.3, "O2": -1.27, "O3": -1.28, "O4": -1.25, "O5": -1.28, "H1": 0.63, "H2": 0.07, "H3": 0.11, "H4": 0.12}, "mean_basin_volumes_Å3": {"Na": 8.6, "Zn": 10.8, "C": 8.0, "O": 16.3, "N": 13.7, "H": 5.8}}, "ground_state": {"method": "r²SCAN+rVV10", "program": "our DFT code", "energy_above_hull_meV_per_atom": 176, "magnetic_order": "none"}, "notes_on_the_results": {"notes": ["The basins leave out 2% of the cell, where the density is under 0.001 electrons per bohr³."]}, "run_times": {"this_property": ["Our DFT code, r²SCAN+rVV10 single point with Bader charges (60 atoms, 75 k-points): 44 s on 16 vCPUs (AMD EPYC)."]}}